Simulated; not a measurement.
{"stack_from_the_bottom_up": "NiSi(010) | Si-terminated NiSi2(111)", "subject": "The electrical resistance and the adhesion of a clean, sharp join of two conductors, as at the floor of a via in a chip's wiring.", "series": ["Sharp joins with NiSi(010) (what changes is the other conductor, and with it the match of the lattices)", "Sharp joins with Si-terminated NiSi2(111) (what changes is the other conductor, and with it the match of the lattices)"], "method": {"structure": "Plane-wave PAW r²SCAN in our DFT code, at 0 K, with a smooth cutoff centred on 480 eV and no spin–orbit coupling. The slab has 220 atoms and 113 Å², with vacuum beyond it and a dipole correction. Its crystals share one plane lattice, at which each bulk was relaxed along the normal. Each lead's outer planes keep that bulk's spacing, and the upper ones move as one block. The rest was relaxed with 8 k-points in the plane and 0.2 eV of Gaussian smearing, without spin.", "search": "The learned potentials PET-MAD-XS and PET-MAD proposed forms, in 495 relaxations and short anneals. Those varied each crystal's translation and twin, and the number of each lead's atoms at its face (by whole formula units), which come from or go to its bulk. 2 of 2 independent searches ended within 0.01 J/m² of PET-MAD's lowest. r²SCAN relaxed 7 forms, and the lowest that kept both leads' crystals whole is given. The faces, their terminations and orientation, and the repeat were chosen, and not searched. The interfaces were kept sharp, so mixing and reaction weren't tried.", "resistance": "Landauer transmission at zero bias between two semi-infinite perfect crystals, from plane-wave PAW DFT in our DFT code, in r²SCAN, PBEsol and LAK (the meta-GGA of Lebeda, Aschebrock and Kümmel), all on one structure. The junction's potential comes from a slab of 397 atoms, with about 15 Å or more of each crystal, k-points that span 38 Å or more, a Gaussian smearing of 0.1 eV and no search for lower electronic states. Each crystal's potential comes from a bulk run of its own. The plane waves fade out smoothly around 480 eV in r²SCAN, 360 eV in PBEsol and 570 eV in LAK. The conductance per area, G, is averaged over the electrons' energies at 300 K, with the atoms at rest, and is summed over 52 inequivalent k-points in r²SCAN, on a fixed mesh of 10×10. With G₁ and G₂ the perfect crystals' ballistic conductances, the specific resistance is 1/G − (1/G₁ + 1/G₂)/2, a formula that takes the arriving electrons' directions to be randomised. 1 fΩ m² is 10⁻¹⁵ Ω m².", "adhesion": "The work of adhesion parts two materials. A bare lead is left with a perfect, pure face, for which any atoms come from or go to its bulk. Each half keeps the stack's plane lattice, and was shaken and relaxed by r²SCAN, with no search for reconstructions. The energies are single points with 16 k-points and 0.15 eV of smearing, extrapolated to none, each with a search for lower electronic states, which tries other magnetic orders in r²SCAN only. PBEsol and RPBE use r²SCAN's structures, scaled evenly to their own mean volume of the two leads."}, "checks_and_errors": {"resistance": "This method missed its lab check. On sharp joins of 27 pairs of elemental metals, the main method differed from the resistances measured in cold, mostly sputtered multilayers by a factor of 1.8 on average, with 16 too high, and several off by over threefold. A magnet counted by a quarter of the sum of its two spins' resistances. Without the 4 pairs that mix most in those samples the mean factor was 1.6. Where two pairs' measurements differ by over 75%, it ordered them rightly 83% of the time. Through a layer of h-BN it was many orders of magnitude under the one measurement, whose transferred sheet may not have been in clean contact. We found no usable measurement for a conducting liner, a residue or a compound's join. As a second code, SIESTA with TBtrans repeated 88 of our smaller junctions in PBEsol, on the same structures and by the same formula. Of those, 53 had a liner or residue, and 81 were drawn at random. It gave no result on 2 more. It hadn't finished 2 more. Our DFT code's whole resistance differed from SIESTA's by a median 1.9%, and by at most 17%.", "adhesion": "Works of adhesion missed our lab check, on 12 similar pairs, nearly all with Cu. Clean cells at 0 K differed from the measurements, most of which were made hot, by 99% of their size on average (10 too high).", "our_tests_of_these_stacks": "In 12 stacks, longer leads with refined k-points moved the resistance by under 4%, but by 9% through graphene. In eight, denser k-points moved the work by under 1%. Relaxing 4 Å more of each lead moved the work by up to 3%, and the resistance by up to 4% in six joins and by 5, 9 and 21% through three crystalline films. In 12 joins drawn at random, a search of twice the effort from another seed found a form over 0.01 J/m² lower once, by 0.02 J/m². Another orientation can change both values far more. ", "limits": "A real join is often rough, mixed or contaminated. A small repeat has no widely spaced misfit dislocations, and fixes the crystals' orientation and strain."}, "layers_in_r²SCAN": {"lower NiSi": {"crystal": "MnP type", "axes_of_its_indices_A": [5.1, 3.3, 5.6], "surface_cells": 4, "principal_strains_in_the_plane_percent": [1.3, -1.6], "strain_along_the_normal_percent": 0.4}, "upper NiSi2": {"crystal": "fluorite", "surface_cells": 9, "principal_strains_in_the_plane_percent": [1.7, -1.2], "strain_along_the_normal_percent": -0.2, "least_angle_between_its_closest_rows_and_those_of_the_crystal_below_deg": 13}, "atoms_added_to_the_lower_and_the_upper_lead's_perfect_face": [0, 0]}, "resistance": {"by_method": {"r²SCAN": {"specific_resistance_fOhm_m2": 3.33, "conductance_per_fOhm_m2": 0.1953, "perfect_crystal's_ballistic_conductance_per_fOhm_m2": 0.559, "percent_of_channels_reflected": 65.0, "percent_that_must_reflect_for_want_of_a_channel_at_the_same_wavevector_of_this_cell": 10.0, "change_in_the_resistance_on_every_other_k_point_percent": 0.2}, "PBEsol": {"specific_resistance_fOhm_m2": 2.97, "conductance_per_fOhm_m2": 0.213, "perfect_crystal's_ballistic_conductance_per_fOhm_m2": {"lower NiSi": 0.568, "upper NiSi2": 0.595}, "percent_of_channels_reflected": {"lower NiSi": 62.5, "upper NiSi2": 64.2}, "percent_that_must_reflect_for_want_of_a_channel_at_the_same_wavevector_of_this_cell": {"lower NiSi": 9.0, "upper NiSi2": 13.0}, "change_in_the_resistance_on_every_other_k_point_percent": 2.7}, "LAK": {"specific_resistance_fOhm_m2": 3.61, "conductance_per_fOhm_m2": 0.1837, "perfect_crystal's_ballistic_conductance_per_fOhm_m2": {"lower NiSi": 0.554, "upper NiSi2": 0.537}, "percent_of_channels_reflected": {"lower NiSi": 66.9, "upper NiSi2": 65.8}, "percent_that_must_reflect_for_want_of_a_channel_at_the_same_wavevector_of_this_cell": {"lower NiSi": 12.0, "upper NiSi2": 9.0}, "change_in_the_resistance_on_every_other_k_point_percent": 0.0}}, "range_across_methods_as_percent_of_their_mean": 19.3, "what_it_adds_to_a_via_of_10_by_10_nm_in_r²SCAN_ohm": 33.3, "specific_resistance_if_the_join_scattered_every_electron_at_random_from_r²SCAN's_leads_fOhm_m2": 1.79}, "adhesion": {"lower NiSi | upper NiSi2": {"work_of_adhesion_J_m2": {"r²SCAN": 2.13, "PBEsol": 2.35, "RPBE": 1.64}, "work_functions_of_the_parted_faces_in_r²SCAN_eV": {"lower half": 4.85, "upper half": 4.64}}}, "other_low_forms": [{"r²SCAN_energy_over_the_given_form_J_m2": 0.014, "r²SCAN_specific_resistance_fOhm_m2": 3.14}], "with_copper_for_comparison": {"Cu(111) | NiSi(010)": {"specific_resistance_fOhm_m2": {"r²SCAN": 0.787, "PBEsol": 0.759, "LAK": 0.808}, "work_of_adhesion_J_m2": {"r²SCAN": 2.72, "PBEsol": 2.91, "RPBE": 2.0}}}, "bonds_and_charges_in_r²SCAN": {"lower NiSi | upper NiSi2": {"spacing_of_the_two_first_layers_A": 1.85, "their_ranges_of_heights_A": [0.69, 0.39], "pairs_of_the_two_materials": {"Si-Si": {"shortest_A": 2.29, "within_2.66_A": {"per_nm2": 7.9, "mean_A": 2.49}}, "Si-Ni": {"shortest_A": 2.36, "within_2.89_A": {"per_nm2": 2.6, "mean_A": 2.45}}, "Ni-Si": {"shortest_A": 2.2, "within_2.89_A": {"per_nm2": 11.5, "mean_A": 2.48}}, "Ni-Ni": {"shortest_A": 2.44, "within_3.12_A": {"per_nm2": 4.4, "mean_A": 2.61}}}, "atoms_at_the_interface": {"lower NiSi": {"Si": {"atoms": 8, "mean_bader_charge_e": 0.42}, "Ni": {"atoms": 8, "mean_bader_charge_e": -0.48}}, "upper NiSi2": {"Si": {"atoms": 9, "mean_bader_charge_e": 0.36}}}}, "the leads' deeper relaxed planes": {"lower NiSi": {"Si": {"atoms": 24, "mean_bader_charge_e": 0.53}, "Ni": {"atoms": 24, "mean_bader_charge_e": -0.52}}, "upper NiSi2": {"Si": {"atoms": 27, "mean_bader_charge_e": 0.5}, "Ni": {"atoms": 9, "mean_bader_charge_e": -0.98}}}, "net_bader_charge_e_per_nm2": {"lower NiSi": -0.2, "upper NiSi2": 0.2}}, "structure": {"about": "The relaxed slab. Its first 48 atoms and its next 54 are perfect crystal, which the lower and the upper lead continue.", "cell_A": [[11.2829, 0.0, 0.0], [-5.6415, 10.0584, 0.0], [0.0, 0.0, 37.0]], "atoms_A": [["Si", 1.286, 4.089, 9.857], ["Si", 6.928, 4.089, 9.857], ["Si", -4.355, 9.119, 9.857], ["Si", 1.286, 9.119, 9.857], ["Si", -0.597, 1.575, 9.857], ["Si", 5.045, 1.575, 9.857], ["Si", 5.045, 6.604, 9.857], ["Si", -0.597, 6.604, 9.857], ["Ni", -2.141, 4.951, 9.857], ["Ni", 3.501, 4.951, 9.857], ["Ni", 3.501, 9.98, 9.857], ["Ni", -2.141, 9.98, 9.857], ["Ni", 8.471, 2.436, 9.857], ["Ni", 2.83, 2.436, 9.857], ["Ni", 2.83, 7.465, 9.857], ["Ni", -2.811, 7.465, 9.857], ["Si", -1.534, 3.377, 8.178], ["Si", 4.107, 3.377, 8.178], ["Si", 4.107, 8.406, 8.178], ["Si", -1.534, 8.406, 8.178], ["Si", 7.865, 0.863, 8.178], ["Si", 2.224, 0.863, 8.178], ["Si", 2.224, 5.892, 8.178], ["Si", 7.865, 5.892, 8.178], ["Ni", 0.68, 2.516, 8.178], ["Ni", 6.321, 2.516, 8.178], ["Ni", 6.321, 7.545, 8.178], ["Ni", 0.68, 7.545, 8.178], ["Ni", 0.009, 0.001, 8.178], ["Ni", 5.651, 0.001, 8.178], ["Ni", 5.651, 5.03, 8.178], ["Ni", 0.009, 5.03, 8.178], ["Si", 1.286, 4.089, 6.5], ["Si", 6.928, 4.089, 6.5], ["Si", -4.355, 9.119, 6.5], ["Si", 1.286, 9.119, 6.5], ["Si", -0.597, 1.575, 6.5], ["Si", 5.045, 1.575, 6.5], ["Si", 5.045, 6.604, 6.5], ["Si", -0.597, 6.604, 6.5], ["Ni", -2.141, 4.951, 6.5], ["Ni", 3.501, 4.951, 6.5], ["Ni", 3.501, 9.98, 6.5], ["Ni", -2.141, 9.98, 6.5], ["Ni", 8.471, 2.436, 6.5], ["Ni", 2.83, 2.436, 6.5], ["Ni", 2.83, 7.465, 6.5], ["Ni", -2.811, 7.465, 6.5], ["Si", 1.171, 8.08, 24.626], ["Si", -2.59, 8.08, 24.626], ["Si", 4.932, 8.08, 24.626], ["Si", 8.693, 1.374, 24.626], ["Si", 4.932, 1.374, 24.626], ["Si", 1.171, 1.374, 24.626], ["Si", -0.71, 4.727, 24.626], ["Si", 6.812, 4.727, 24.626], ["Si", 3.051, 4.727, 24.626], ["Ni", 1.171, 5.867, 25.399], ["Ni", -2.59, 5.867, 25.399], ["Ni", 4.932, 5.867, 25.399], ["Ni", 3.051, 9.22, 25.399], ["Ni", -0.71, 9.22, 25.399], ["Ni", -4.47, 9.22, 25.399], ["Ni", -0.71, 2.514, 25.399], ["Ni", 6.812, 2.514, 25.399], ["Ni", 3.051, 2.514, 25.399], ["Si", -0.71, 7.007, 26.173], ["Si", 6.812, 7.007, 26.173], ["Si", 3.051, 7.007, 26.173], ["Si", 6.812, 0.301, 26.173], ["Si", 3.051, 0.301, 26.173], ["Si", 10.573, 0.301, 26.173], ["Si", 8.693, 3.654, 26.173], ["Si", 4.932, 3.654, 26.173], ["Si", 1.171, 3.654, 26.173], ["Si", 3.051, 9.249, 27.73], ["Si", -0.71, 9.249, 27.73], ["Si", -4.47, 9.249, 27.73], ["Si", -0.71, 2.543, 27.73], ["Si", 6.812, 2.543, 27.73], ["Si", 3.051, 2.543, 27.73], ["Si", 1.171, 5.896, 27.73], ["Si", -2.59, 5.896, 27.73], ["Si", 4.932, 5.896, 27.73], ["Ni", 3.051, 7.036, 28.504], ["Ni", -0.71, 7.036, 28.504], ["Ni", 6.812, 7.036, 28.504], ["Ni", 10.573, 0.33, 28.504], ["Ni", 6.812, 0.33, 28.504], ["Ni", 3.051, 0.33, 28.504], ["Ni", 1.171, 3.683, 28.504], ["Ni", 8.693, 3.683, 28.504], ["Ni", 4.932, 3.683, 28.504], ["Si", 1.171, 8.175, 29.277], ["Si", -2.59, 8.175, 29.277], ["Si", 4.932, 8.175, 29.277], ["Si", 8.693, 1.47, 29.277], ["Si", 4.932, 1.47, 29.277], ["Si", 1.171, 1.47, 29.277], ["Si", -0.71, 4.823, 29.277], ["Si", 6.812, 4.823, 29.277], ["Si", 3.051, 4.823, 29.277], ["Si", 1.061, 3.671, 16.848], ["Si", 7.084, 4.08, 16.358], ["Si", -4.12, 8.782, 16.342], ["Si", 1.277, 9.242, 16.672], ["Si", -0.664, 1.498, 16.406], ["Si", 4.992, 1.615, 16.448], ["Si", 4.589, 6.253, 16.25], ["Si", -0.627, 6.607, 16.748], ["Ni", -2.152, 4.995, 16.384], ["Ni", 4.931, 3.951, 16.942], ["Ni", 3.516, 9.891, 16.424], ["Ni", -2.151, 9.976, 16.61], ["Ni", 8.512, 2.436, 16.604], ["Ni", 2.845, 2.432, 16.266], ["Ni", 2.707, 7.397, 16.671], ["Ni", 6.84, 6.312, 16.892], ["Si", -1.513, 3.348, 14.893], ["Si", 4.132, 3.468, 14.798], ["Si", 4.001, 8.34, 14.889], ["Si", -1.591, 8.425, 15.053], ["Si", 7.837, 0.904, 14.955], ["Si", 2.209, 0.75, 14.897], ["Si", 2.211, 5.99, 14.902], ["Si", -3.384, 6.028, 14.824], ["Ni", 0.685, 2.469, 14.851], ["Ni", 6.345, 2.552, 14.749], ["Ni", 6.165, 7.494, 14.805], ["Ni", 0.62, 7.58, 15.051], ["Ni", 5.665, 9.973, 14.879], ["Ni", 5.637, 0.043, 14.91], ["Ni", 5.708, 5.031, 14.723], ["Ni", 0.09, 4.999, 15.123], ["Si", 1.236, 4.112, 13.284], ["Si", 7.023, 4.111, 13.138], ["Si", -4.34, 9.088, 13.203], ["Si", 1.228, 9.108, 13.253], ["Si", -0.609, 1.537, 13.212], ["Si", 5.009, 1.567, 13.194], ["Si", 4.962, 6.617, 13.128], ["Si", -0.497, 6.601, 13.284], ["Ni", -2.071, 4.964, 13.233], ["Ni", 3.437, 4.971, 13.211], ["Ni", 3.45, 9.963, 13.256], ["Ni", -2.133, 9.952, 13.172], ["Ni", 8.503, 2.416, 13.163], ["Ni", 2.801, 2.425, 13.263], ["Ni", 2.769, 7.48, 13.126], ["Ni", -2.731, 7.481, 13.24], ["Si", -1.514, 3.384, 11.529], ["Si", 4.083, 3.377, 11.555], ["Si", 4.096, 8.439, 11.521], ["Si", -1.507, 8.381, 11.527], ["Si", 7.856, 0.839, 11.539], ["Si", 2.233, 0.877, 11.538], ["Si", 2.186, 5.874, 11.515], ["Si", 7.899, 5.912, 11.548], ["Ni", 0.683, 2.515, 11.553], ["Ni", 6.318, 2.511, 11.535], ["Ni", 6.324, 7.552, 11.518], ["Ni", 0.681, 7.559, 11.517], ["Ni", 0.017, 0.002, 11.54], ["Ni", 5.645, 0.004, 11.526], ["Ni", 5.651, 5.032, 11.515], ["Ni", 0.011, 5.039, 11.548], ["Si", -2.656, 5.79, 18.434], ["Si", 5.014, 5.746, 18.548], ["Si", 1.283, 5.881, 18.26], ["Si", -0.786, 9.117, 18.266], ["Si", -4.455, 9.14, 18.577], ["Si", 3.085, 9.06, 18.466], ["Si", 6.624, 2.323, 18.183], ["Si", 3.048, 2.504, 18.458], ["Si", -0.731, 2.496, 18.482], ["Ni", 8.639, 3.519, 19.156], ["Ni", 4.941, 3.546, 19.351], ["Ni", 1.124, 3.671, 19.203], ["Ni", -0.693, 6.924, 19.105], ["Ni", 6.844, 6.904, 19.338], ["Ni", 3.076, 6.895, 19.25], ["Ni", 6.78, 0.105, 19.127], ["Ni", 3.077, 0.252, 19.239], ["Ni", 10.566, 0.225, 19.193], ["Si", 6.829, 4.672, 20.009], ["Si", 3.044, 4.701, 19.976], ["Si", -0.767, 4.736, 19.938], ["Si", -2.553, 8.072, 19.927], ["Si", 4.948, 8.056, 19.951], ["Si", 1.171, 8.011, 19.974], ["Si", 4.966, 1.319, 19.96], ["Si", 1.167, 1.39, 19.901], ["Si", 8.638, 1.308, 19.895], ["Si", -0.704, 6.93, 21.467], ["Si", 6.827, 6.916, 21.573], ["Si", 3.046, 6.935, 21.529], ["Si", 6.794, 0.207, 21.456], ["Si", 3.073, 0.242, 21.508], ["Si", 10.565, 0.229, 21.488], ["Si", 8.671, 3.545, 21.465], ["Si", 4.938, 3.572, 21.579], ["Si", 1.154, 3.614, 21.507], ["Ni", -0.744, 4.719, 22.282], ["Ni", 6.829, 4.702, 22.335], ["Ni", 3.041, 4.726, 22.316], ["Ni", 1.163, 8.066, 22.305], ["Ni", -2.57, 8.077, 22.279], ["Ni", 4.934, 8.074, 22.297], ["Ni", 8.678, 1.338, 22.273], ["Ni", 4.945, 1.353, 22.316], ["Ni", 1.168, 1.379, 22.262], ["Si", -2.59, 5.866, 23.084], ["Si", 4.934, 5.854, 23.068], ["Si", 1.153, 5.847, 23.075], ["Si", -0.708, 9.209, 23.081], ["Si", -4.465, 9.22, 23.051], ["Si", 3.05, 9.2, 23.071], ["Si", 6.822, 2.487, 23.081], ["Si", 3.048, 2.499, 23.064], ["Si", -0.724, 2.495, 23.056]]}, "run_times": ["r²SCAN relaxation of a bulk crystal, in our DFT code, 2 runs (3 to 8 atoms): 9 to 23 s each on 16 vCPUs (AMD EPYC).", "r²SCAN relaxation of the bulk crystals on their common plane lattice, in our DFT code (3 atoms): 76 s on 16 vCPUs (AMD EPYC).", "search for the stack's forms with the learned potentials PET-MAD-XS and PET-MAD, 2 runs (220 atoms): 1,483 to 2,238 s each on 16 vCPUs (AMD EPYC).", "r²SCAN relaxation of the stack, in our DFT code, 7 runs (218 to 224 atoms): 20 to 31 s each on one H200.", "r²SCAN single point of a strained bulk crystal, in our DFT code (8 atoms): 81 s on 16 vCPUs (AMD EPYC).", "r²SCAN single point, in our DFT code, 4 runs (108 to 220 atoms): 31 to 71 s each on one H200.", "r²SCAN relaxation of one of the parted halves, in our DFT code, 2 runs (108 to 112 atoms): 10 to 12 s each on one H200.", "PBEsol relaxation of a bulk crystal, in our DFT code, 2 runs (3 to 8 atoms): 8 to 32 s each on 16 vCPUs (AMD EPYC).", "PBEsol single point, in our DFT code, 3 runs (108 to 220 atoms): 22 to 39 s each on one H200.", "RPBE relaxation of a bulk crystal, in our DFT code, 2 runs (3 to 8 atoms): 15 to 24 s each on 16 vCPUs (AMD EPYC).", "RPBE single point, in our DFT code, 3 runs (108 to 220 atoms): 20 to 39 s each on one H200.", "r²SCAN transmission in our DFT code, 2 runs (397 atoms): 189 to 217 s each on one H200.", "PBEsol transmission in our DFT code (397 atoms): 124 s on one H200.", "LAK transmission in our DFT code (397 atoms): 242 s on one H200."]}